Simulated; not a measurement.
{"formula": "CuIn5S8", "space_group": "F-43m", "property": "spin–orbit splittings at the band edges", "method": {"name": "r²SCAN with spin–orbit coupling", "program": "dft", "known_error": "In our tests on 11 semiconductors with no atom heavier than tellurium, r²SCAN's split-off energies were typically 5% under the measured ones (in Carrier and Wei, arXiv:cond-mat/0403409), while its gaps are usually too narrow, and its spin splittings have had only one test against measurement (Sakano et al., arXiv:1205.3005)."}, "notes": ["The bands, and so the gap, were made self-consistent with spin–orbit coupling, with no atom moved.", "Coordinates of k are in the reciprocal axes of the conventional cell.", "The remaining notes are on the crystal's structure and ground state.", "r²SCAN puts Cu's and Ag's filled d levels too high, so such a compound's gap is typically 0.6 to 1.1 eV too narrow, and can close."], "caution": "The crystal's structure or ground state is in some doubt; see the notes after the results.", "structure": {"cell": {"a": 10.729}, "sites": [["Cu", "4a", 0, 0, 0], ["In", "4c", 0.25, 0.25, 0.25], ["In", "16e", 0.6313, 0.6313, 0.6313], ["S", "16e", 0.3839, 0.3839, 0.3839], ["S", "16e", 0.8732, 0.8732, 0.8732]], "relaxed_in": "r²SCAN", "starting_structure": "a calculated one from the Materials Project"}, "values": {"r²SCAN_gap_without_the_coupling_eV": 0.38, "r²SCAN_gap_with_the_coupling_eV": 0.37, "valence_top_at": "near k = (0.42, 0.42, 0.01)", "conduction_bottom_at": "Γ", "valence_spin_splitting_meV": 12, "conduction_spin_splitting_meV": 0, "conduction_spin_splitting_coefficient_α_eV_Å": "under 0.05"}, "measured": ["Measured on CuIn5S8 (alloy, Fd-3m): band gap 1.35 eV (0 K, intrinsic resistivity and Hall effect).", "Measured on CuIn5S8 (alloy, Fd-3m): band gap 1.3 eV (optical absorption)."], "ground_state": {"method": "r²SCAN", "program": "dft", "energy_above_hull_meV_per_atom": 0, "magnetic_order": "none"}, "notes_on_the_results": {"notes": ["Without the coupling, neither edge is a threefold level that lies clear of the other bands, so no split-off energy is given.", "Spins at the valence edge: the band's two branches lie 12 meV apart. The edge is a valley away from the k-points at which time reversal makes them meet, so it has no linear coefficient.", "Spins at the conduction edge: the band's two branches lie within 1 meV of each other. Near Γ they have no splitting that is linear in k, or one with a coefficient under 0.05 eV Å.", "The remaining notes are on the crystal's structure and ground state.", "Learned potentials relaxed some other structures of this formula and put them higher, and DFT didn't calculate them, so one may still be lower."]}, "run_times": {"this_property": ["r²SCAN+SOC single point with band energies (14 atoms, 4×4×4 k-mesh, with a search for the band edges over many further k-points): 38 s on 16 vCPUs (AMD EPYC)."]}}